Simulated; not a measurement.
{"formula": "Hf(P2S6)2", "space_group": "I4_1/a", "property": "refractive index and optical absorption", "method": {"name": "r²SCAN by independent particles, moved to HSE06's gap, without excitons, local fields, phonons or spin–orbit coupling", "program": "dft", "known_error": "In our tests on 54 crystals with direct gaps over 1.2 eV, it missed the refractive index measured below the gap by 3% on average, while Abbe numbers were about a quarter too high, and absorption near the edge was often only half the measured."}, "notes": ["The onsets share the error of HSE06's gap. In our tests on 150 semiconductors to which it gave 1 to 4 eV, HSE06 missed the measured gap by 0.3 eV on average, and was up to about 1 eV too narrow in ionic ones.", "Coordinates of k are in the reciprocal axes of the conventional cell.", "The remaining notes are on the crystal's structure and ground state.", "The gap in r²SCAN is typically 20 to 30% too narrow, by our tests."], "structure": {"origin_choice": 2, "cell": {"a": 12.894, "c": 9.678}, "sites": [["Hf", "4a", 0, 0.25, 0.125], ["P", "16f", 0.0063, 0.0696, 0.3786], ["S", "16f", 0.0717, 0.4232, 0.5732], ["S", "16f", 0.0724, 0.3638, 0.9037], ["S", "16f", 0.0881, 0.424, 0.2138]], "relaxed_in": "r²SCAN", "starting_structure": "a guess, made by putting other elements into another crystal's structure, and relaxing or resizing it with learned potentials"}, "values": {"refractive_index_at_long_wavelengths": 2.39, "electronic_permittivity": 5.69, "refractive_index_at_589_nm": 2.53, "refractive_index_at_589_nm_by_polarisation": {"across c": 2.43, "along c": 2.73}, "birefringence_at_long_wavelengths": 0.247, "birefringence_at_589_nm": 0.306, "abbe_number": 11, "onset_of_direct_absorption_at_1_per_μm_eV": 2.94, "onset_above_band_gap_eV": 0.07, "onset_of_direct_absorption_at_10_per_μm_eV": 3.37, "direct_absorption_at_589_nm_per_μm": 0, "efficiency_of_an_ideal_solar_cell_0.5_μm_thick_by_direct_absorption_percent": 4.8}, "ground_state": {"method": "r²SCAN", "program": "dft", "energy_above_hull_meV_per_atom": 7, "magnetic_order": "none"}, "notes_on_the_results": {"notes": ["Every transition is moved up by 0.72 eV, which makes the least direct gap 2.91 eV, as in HSE06. The band gap in HSE06 is 2.88 eV, and without phonons nothing is absorbed between the two.", "The transition across r²SCAN's least direct gap, at a point near k = (0.33, 0.17, 0), is weak: its Kane energy 2|p|²/m is 0.10 eV, as a mean over polarisations (0.05 across c and 0.18 along c). That is summed over the 2 transitions within about 0.03 eV of the lowest. The first transition at that point whose mean Kane energy is 1 eV or more lies 1.27 eV higher.", "Some polarisation reaches 1 per μm at 2.91 eV, and at 3.05 eV all of them do, a spread of 0.15 eV. By axis, it is first reached at 3.05 eV across c and 2.91 eV along c.", "Up to 10 eV, the mean ε₂, smoothed, has peaks of 6.1 at 5.4 eV, 6.4 at 6.5 eV and 7.2 at 8.6 eV.", "Sunlight (AM1.5G) offers 2.6 mA/cm² above the band gap of 2.88 eV, of which a film 500 nm thick on a mirror, with no reflection at its front, absorbs 2.0. With only the radiative loss of a perfect absorber with that gap, a film's efficiency would be 4.8%."]}, "run_times": {"this_property": ["HSE06 single point with band energies (34 atoms, 3×3×3 k-mesh, bands at 7 k-points): 63 s on 32 vCPUs (AMD EPYC).", "r²SCAN single point with independent-particle optics, 2 runs (34 atoms, 3×3×3 k-mesh): 17 s (1 k-point for the optics, 68 empty bands) and 5.3 min (158 empty bands) on 16 vCPUs (AMD EPYC).", "Together these used 2.1 vCPU-hours."]}}